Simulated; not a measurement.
{"formula": "LaNbO4", "space_group": "I4_1/a", "property": "point defect", "of": {"defect": "La vacancy"}, "method": {"name": "HSE06 supercell at one k-point, with the atoms held where r²SCAN left them after a search in PBEsol, and corrected for its size", "program": "VASP 6.6.1, with our DFT code for the band gap and the permittivities, and pydefect 0.10.1 for the correction", "known_error": "This sort of defect wasn't checked systematically, but donors' levels deeper than 0.1 eV were 0.3 eV from measured ones on average, and anion vacancies' 0.5 eV; it binds localised holes less deeply than our study in r²SCAN, by up to 2 eV in the widest gaps."}, "notes": ["Charges from +3 to −3 were calculated, in a supercell of 60 atoms whose images lie 10.3 Å apart. There, at one mean-value k-point, away from Γ, VASP relaxed 41 defect structures with PBEsol, and then, with r²SCAN, the best at each charge that the defect held. A relaxation stops, often at its first step in the second functional, once it is predicted to gain under 4 meV more in the first or 8 meV in the second, and that gain is counted. One that runs out of steps may have up to 50 meV left. The size correction (after Kumagai and Oba) uses a static permittivity of 13.6 to 18.4 by axis.", "VASP then ran HSE06 on six of the defect's structures and on the perfect cell, with the atoms held. Those are the states that were stable in r²SCAN or might become so, and the hybrid hasn't tested any other charge. The valence-band top is the perfect cell's highest level, moved by r²SCAN's step from its k-point to the true top, and the gap of 5.8 eV is HSE06's by our DFT code.", "Each charge's spin was chosen at a k-point that splits degenerate levels, and in PBEsol unless another came close there, so a higher one may be the true one. Only the nearest neighbours are listed, so longer bonds may be left out.", "In such a compound of Nb, HSE06's gap may be too wide as well as too narrow, and the levels' depths err with it.", "The remaining notes are on the crystal's structure and ground state.", "In a wide-gap oxide of Ti, V, Nb, Ta, Mo or W, the gap in r²SCAN is typically 0 to 15% below the measured edge of absorption, by our tests."], "caution": "Some of these results are doubtful; see the notes after them.", "structure": {"origin_choice": 2, "cell": {"a": 5.406, "c": 11.625}, "sites": [["La", "4a", 0, 0.25, 0.125], ["Nb", "4b", 0, 0.25, 0.625], ["O", "16f", 0.1609, 0.0067, 0.7109]], "relaxed_in": "r²SCAN", "starting_structure": "a calculated one from the Materials Project"}, "values": {"host_band_gap_eV": 5.78, "stable_charges": null, "transition_levels": [{"charges": "+3/+2", "above_valence_band_eV": null, "below_conduction_band_eV": null}, {"charges": "+2/+1", "above_valence_band_eV": null, "below_conduction_band_eV": null}, {"charges": "+1/-1", "above_valence_band_eV": null, "below_conduction_band_eV": null}, {"charges": "-1/-3", "above_valence_band_eV": 1.54, "below_conduction_band_eV": 4.24}]}, "ground_state": {"method": "r²SCAN", "program": "our DFT code", "energy_above_hull_meV_per_atom": 0, "magnetic_order": "none"}, "notes_on_the_results": {"notes": ["A hybrid can put a charge's structures and spins in another order than r²SCAN does, and tends to favour bonds between anions. So any other one that r²SCAN had relaxed was to be repeated too, if by r²SCAN's differences of energy it would come within 0.2 eV of being stable in HSE06, within 0.5 eV at a charge that HSE06 hadn't yet run, or within 0.8 eV where it has more such bonds than r²SCAN's choice. That added two runs, at a charge of +3 and +1. For the charge of +3, a state with one more such bond lies 0.24 eV below the first one that HSE06 ran, and takes its place. r²SCAN had put it 0.07 eV above its own choice. One further state at a charge of 0 was left out, since r²SCAN holds its carriers only loosely. It may be stable all the same.", "As the Fermi level rises through the gap, the defect's charge seems to go from +3 to +2, then +1, then −1, then −3. (+1/−1) isn't settled: at a charge of 0, its hole might trap itself in so polar a crystal, and no distortion that would trap it was calculated. Whatever that state's energy, the charges +1 and −1 cross 1.52 eV above the valence-band top and 4.25 eV below the conduction-band bottom, so the acceptor level is at least that deep. The charge of +1 may not be stable at all, since the state at a charge of 0 may lie lower. (−1/−3) lies 1.54 eV above the valence-band top and 4.24 eV below the conduction-band bottom. It takes more than one electron at once (negative U), and there the charge −2 lies 0.30 eV higher.", "At a charge of −3, its 8 nearest O (at first 2.51 Å away) move about 0.2 Å outwards. At a charge of −1, one O atom nearby moves 1.3 Å, and then has 1 O at 1.47 Å. At a charge of +1, with two unpaired electrons and 96% of the atoms' spin on two O, one O atom nearby moves 1.4 Å, and then has 1 O at 1.23 Å. At a charge of +2, with one unpaired electron and 87% of the atoms' spin on two O, one O atom nearby moves 1.4 Å, and then has 1 O at 1.47 Å, while one other O atom moves 1.3 Å, and 4 atoms have between them formed 2 O–O bonds of 1.35 to 1.47 Å. At a charge of +3, one O atom nearby moves 1.6 Å towards the site, and then has 2 O at 1.45 to 1.48 Å, while 2 other O atoms move 1.1 to 1.3 Å, and 5 atoms have between them formed 3 O–O bonds of 1.45 to 1.48 Å.", "At a charge of +2, HSE06 leaves a force of 2.1 eV/Å, net of any in the perfect cell, on an atom, so that state might gain up to some tenths of an eV by relaxing. With self-interaction taken out, the study in r²SCAN traps a hole 1.50 eV from the valence-band top, at a charge of −2. Methods can differ by half an eV or more on such a carrier, even on one structure.", "At a charge of +3 at least one starting structure didn't settle, or rearranged the whole cell, and is left out. At a charge of −1 or above, the vacancy's holes can bond the anions around it in many ways. So further starting structures brought those anions together, or moved one towards the empty site. The most promising new structures, if any, were also relaxed in r²SCAN, and count where it finds them clearly lower. A still lower one isn't ruled out. That near the valence-band top, and at so high a charge, (+3/+2) may not lie in the gap at all, given the error of the correction for the cell's size.", "The study in r²SCAN has these doubts, which the hybrid hasn't tested. With the Fermi level at the valence-band top, Nb on La's site and a distant vacancy of Nb together may cost less, so there this vacancy may turn into such a pair.", "Separate calculations, on this crystal or similar ones, suggest that, at a charge of +3 or +2, the vacancy may have a lower structure than this search found, in which an atom of another element has left its own site for the empty one. So the values that this is estimated to change most aren't given, and others may be off by some tenths of an eV. The other values and notes are for the structures that were found, which may persist behind a barrier that wasn't calculated."]}, "run_times": {"this_property": ["Our DFT code, r²SCAN single point (12 atoms, 75 k-points): 7 s on 4 vCPUs (AMD EPYC).", "Our DFT code, HSE06 single point with band energies (12 atoms, 32 k-points, bands at 4 k-points): 38 s on 16 vCPUs (AMD EPYC).", "Our DFT code, r²SCAN single point with band energies (12 atoms, 128 k-points, bands at 4 k-points): 9 s on 4 vCPUs (AMD EPYC).", "Our DFT code, r²SCAN DFPT Γ-point phonons, permittivity and Born charges with their ground state (12 atoms, 75 k-points, further k-points of its own for the field's response): 29 s on 16 vCPUs (AMD EPYC).", "pydefect, finite-size charge corrections, 59 runs: 2 to 4 s each on 4 vCPUs, summing to 2.4 min.", "Its runs, timed or not, include those on the perfect crystal, and the semilocal search for the defect's structures."]}}